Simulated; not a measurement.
{"material": "amorphous Mg₁O₀.₈₆N₀.₁ on SiGe", "family": "amorphous insulators on silicon, germanium and other cubic channels", "design": {"channel": "SiGe", "host": "Mg", "guest": null, "share": 0.2, "nitrogen": 0.1}, "what": "one periodic stack of amorphous Mg₁O₀.₈₆N₀.₁ and SiGe(001), with two interfaces", "formula": "Mg81Ge44N10O82Si44", "method": "A stack is periodic, with two abrupt interfaces on SiGe(001), and has no native oxide, interlayer, hydrogen or fixed charge. The insulator has just enough extra anions to take the electrons of the faces' cut bonds. The channel is an unstrained, ordered cell of eight atoms, and not a random alloy. The insulator was melted and quenched between the faces by the learned potential PET-MAD, with every mass set to 25 u, under restraints that keep the channel whole, its back bonds free of anions, the anions apart and the film unpolarised. Then r²SCAN relaxed it for up to about eight steps at one k-point, with the channel's inner planes held, and lined up the two sides by the potentials at their atoms. The insulator's edges are medians over 6 cells of the glass alone, which PET-MAD quenched and r²SCAN relaxed. They are from PBE0 with 1/ε∞ of exact exchange, in one snapshot of PET-MAD's zero-point and 300 K vibrations. The channel's edges are HSE06's at r²SCAN's lattice, with the valence edge raised as spin–orbit coupling raises r²SCAN's. The code is our DFT code, but for the channel's lattice and spin–orbit shift and the glass's ε∞, which are VASP's.", "check_against_measurements": {"summary": "This method failed its check, against internal photoemission from one group on 12 channels and photoemission from seven groups on silicon. Between channels, a change in the insulator's conduction edge over the channel's valence edge was 0.68 eV off (root mean square), where 0.5 was allowed and predicting no change gives 0.70. A change of insulator was 0.69 eV off for electrons, against 0.64, and 0.87 for holes, against 0.92. Without silica, both were about twice as far off as predicting no change. Against internal photoemission, the conduction edges of insulators other than silica lay 0.5 eV too low on silicon, on average, and 0.5 eV too high on germanium. Barriers for holes were 0.7 eV too high on average, and Al₂O₃'s and HfO₂'s on silicon 0.9 to 2.3 eV too high. Nine of the alloy channels weren't compared, SiGe among them. The channel's gap, which the barrier for electrons subtracts, is unchecked, as are the density, the permittivity and the bonds.", "properties": {}}, "caveats": ["The potential feels no long-range field, and it sets where the ions near the interface end up, and so the interface's dipole. Melting eight pairs again in r²SCAN moved their mean barriers by up to 0.7 eV, and the standard errors leave that out.", "A stack has a gap if r²SCAN gives it over 0.3 eV at its one k-point. The others are averaged in, and the mean is unsound if they are the majority.", "By our own rule, a cell is partly crystallised if its cations' strongest Bragg peak is over half a perfect crystal's. Glassy ones have 0.15 to 0.4 of it, and some lie between.", "The hybrid's gaps of these glasses can miss those of real films by about 2 eV either way. Silica's is 9.9 eV against a measured 8.9 (Afanas'ev and Stesmans, 2000)."], "this_stack": {"electron_barrier_ev": 1.878, "hole_barrier_ev": 1.425, "r2scan_gap_at_one_k_point_ev": 0.074}, "mean_of_all_stacks": {"electron_barrier_ev": 1.463, "hole_barrier_ev": 1.841, "percent_with_a_gap": 70.0}, "partly_crystallised": false, "strongest_bragg_peak_of_the_cations": 0.255, "mean_atom_of_the_channel_faces": {"bonds_to_insulator_anions": 1.938, "bonds_to_insulator_cations": 0.312, "bonds_along_the_face": 0.0, "share_with_under_four_bonds": 0.062}, "largest_force_left_ev_angstrom": 0.051, "quench_ps": 14.1, "structure_from_learned_potential": {"lattice_angstrom": [[11.106, 0.0, 0.0], [0.0, 11.106, 0.0], [0.0, 0.0, 32.479]], "sites_fractional": [["Si", 0.0376, 0.034, 0.4314], ["Ge", 0.2329, 0.26, 0.4235], ["Si", 0.0309, 0.5218, 0.4237], ["Ge", 0.2444, 0.7368, 0.4203], ["Si", 0.5437, 0.0223, 0.4258], ["Ge", 0.7541, 0.2583, 0.4333], ["Si", 0.5195, 0.5031, 0.4272], ["Ge", 0.7411, 0.7223, 0.434], ["Si", 0.1184, 0.3812, 0.378], ["Ge", 0.3882, 0.1316, 0.3881], ["Si", 0.1222, 0.8848, 0.3852], ["Ge", 0.3887, 0.6177, 0.3827], ["Si", 0.629, 0.369, 0.3839], ["Ge", 0.8854, 0.1337, 0.3883], ["Si", 0.6352, 0.8702, 0.386], ["Ge", 0.8819, 0.627, 0.3847], ["Si", 0.0001, 0.2488, 0.3403], ["Ge", 0.2539, 0.0062, 0.3438], ["Si", 0.0038, 0.7548, 0.3425], ["Ge", 0.2523, 0.5035, 0.34], ["Si", 0.5044, 0.2515, 0.3417], ["Ge", 0.7562, 0.0029, 0.344], ["Si", 0.5077, 0.7525, 0.3423], ["Ge", 0.7501, 0.5018, 0.3425], ["Si", 0.1223, 0.125, 0.2992], ["Ge", 0.3778, 0.375, 0.2992], ["Si", 0.1223, 0.625, 0.2992], ["Ge", 0.3778, 0.875, 0.2992], ["Si", 0.6223, 0.125, 0.2992], ["Ge", 0.8778, 0.375, 0.2992], ["Si", 0.6223, 0.625, 0.2992], ["Ge", 0.8778, 0.875, 0.2992], ["Si", 0.0027, 0.0, 0.2565], ["Ge", 0.2472, 0.25, 0.2565], ["Si", 0.0027, 0.5, 0.2565], ["Ge", 0.2472, 0.75, 0.2565], ["Si", 0.5027, 0.0, 0.2565], ["Ge", 0.7472, 0.25, 0.2565], ["Si", 0.5027, 0.5, 0.2565], ["Ge", 0.7472, 0.75, 0.2565], ["Si", 0.1223, 0.375, 0.2137], ["Ge", 0.3778, 0.125, 0.2137], ["Si", 0.1223, 0.875, 0.2137], ["Ge", 0.3778, 0.625, 0.2137], ["Si", 0.6223, 0.375, 0.2137], ["Ge", 0.8778, 0.125, 0.2137], ["Si", 0.6223, 0.875, 0.2137], ["Ge", 0.8778, 0.625, 0.2137], ["Si", 0.0027, 0.25, 0.171], ["Ge", 0.2472, 0.0, 0.171], ["Si", 0.0027, 0.75, 0.171], ["Ge", 0.2472, 0.5, 0.171], ["Si", 0.5027, 0.25, 0.171], ["Ge", 0.7472, 0.0, 0.171], ["Si", 0.5027, 0.75, 0.171], ["Ge", 0.7472, 0.5, 0.171], ["Si", 0.1223, 0.125, 0.1282], ["Ge", 0.3778, 0.375, 0.1282], ["Si", 0.1223, 0.625, 0.1282], ["Ge", 0.3778, 0.875, 0.1282], ["Si", 0.6223, 0.125, 0.1282], ["Ge", 0.8778, 0.375, 0.1282], ["Si", 0.6223, 0.625, 0.1282], ["Ge", 0.8778, 0.875, 0.1282], ["Si", 0.0118, 0.9934, 0.0843], ["Ge", 0.2414, 0.2496, 0.0835], ["Si", 0.0064, 0.4987, 0.0843], ["Ge", 0.25, 0.7449, 0.0816], ["Si", 0.5011, 0.0049, 0.0866], ["Ge", 0.7424, 0.2504, 0.0846], ["Si", 0.5054, 0.5027, 0.0849], ["Ge", 0.7489, 0.7447, 0.0851], ["Si", 0.1122, 0.3687, 0.0376], ["Ge", 0.3773, 0.1247, 0.0427], ["Si", 0.1231, 0.8662, 0.0359], ["Ge", 0.3997, 0.6301, 0.0383], ["Si", 0.6145, 0.3773, 0.0399], ["Ge", 0.8825, 0.1226, 0.0468], ["Si", 0.6199, 0.8777, 0.0464], ["Ge", 0.8891, 0.6275, 0.0419], ["Si", 0.9648, 0.2525, 0.9963], ["Ge", 0.2773, 0.9777, 0.9977], ["Si", 0.9701, 0.77, 0.9911], ["Ge", 0.2707, 0.4825, 0.0025], ["Si", 0.4738, 0.2666, 0.9976], ["Ge", 0.769, 0.9788, 0.0064], ["Si", 0.507, 0.7904, 0.9935], ["Ge", 0.7707, 0.4848, 0.0011], ["Mg", 0.0125, 0.2403, 0.8965], ["Mg", 0.8383, 0.5283, 0.4972], ["O", 0.2314, 0.3538, 0.466], ["Mg", 0.1806, 0.2165, 0.6774], ["Mg", 0.7414, 0.4032, 0.7737], ["O", 0.7233, 0.0553, 0.958], ["Mg", 0.5348, 0.3384, 0.8153], ["Mg", 0.7746, 0.4844, 0.898], ["O", 0.7484, 0.7197, 0.7889], ["O", 0.9249, 0.3943, 0.8744], ["Mg", 0.0964, 0.3885, 0.5085], ["O", 0.4682, 0.4612, 0.4712], ["O", 0.159, 0.361, 0.8148], ["O", 0.3406, 0.2379, 0.713], ["O", 0.5845, 0.1537, 0.5441], ["Mg", 0.6477, 0.2348, 0.7105], ["O", 0.9382, 0.4958, 0.5464], ["O", 0.1141, 0.1101, 0.8661], ["O", 0.428, 0.9282, 0.6635], ["Mg", 0.5805, 0.9071, 0.6993], ["O", 0.7272, 0.6873, 0.8813], ["O", 0.9847, 0.7754, 0.7447], ["Mg", 0.9106, 0.637, 0.7789], ["O", 0.7868, 0.9727, 0.5266], ["N", 0.7242, 0.7846, 0.6809], ["Mg", 0.6882, 0.669, 0.7322], ["Mg", 0.154, 0.7514, 0.6379], ["Mg", 0.4476, 0.0454, 0.8506], ["Mg", 0.8934, 0.932, 0.7711], ["Mg", 0.9315, 0.079, 0.5526], ["O", 0.1797, 0.3407, 0.9034], ["N", 0.5745, 0.0796, 0.7211], ["Mg", 0.8912, 0.0175, 0.9317], ["O", 0.0507, 0.9773, 0.7949], ["Mg", 0.1719, 0.2049, 0.5879], ["Mg", 0.7799, 0.8629, 0.623], ["O", 0.4244, 0.3927, 0.8641], ["O", 0.146, 0.1305, 0.4439], ["Mg", 0.3987, 0.1268, 0.5567], ["N", 0.8509, 0.0491, 0.6111], ["Mg", 0.095, 0.8018, 0.794], ["O", 0.6834, 0.3339, 0.9055], ["Mg", 0.168, 0.1133, 0.5113], ["Mg", 0.2949, 0.7331, 0.9431], ["O", 0.9236, 0.0174, 0.7195], ["N", 0.3965, 0.8815, 0.9726], ["Mg", 0.9109, 0.1887, 0.7319], ["O", 0.3498, 0.4682, 0.764], ["O", 0.8621, 0.2784, 0.7816], ["Mg", 0.7784, 0.5268, 0.5794], ["N", 0.0533, 0.2958, 0.6271], ["O", 0.227, 0.5666, 0.858], ["O", 0.9139, 0.9017, 0.8874], ["O", 0.7999, 0.5331, 0.7411], ["O", 0.7517, 0.5529, 0.9535], ["O", 0.2235, 0.0593, 0.9545], ["Mg", 0.6946, 0.3678, 0.6429], ["O", 0.3286, 0.178, 0.8028], ["Mg", 0.1077, 0.0268, 0.7304], ["Mg", 0.552, 0.7673, 0.8922], ["Mg", 0.6238, 0.3325, 0.551], ["O", 0.0015, 0.9877, 0.476], ["O", 0.984, 0.7188, 0.8337], ["Mg", 0.3603, 0.5488, 0.583], ["O", 0.1328, 0.6221, 0.439], ["O", 0.8216, 0.7099, 0.5826], ["O", 0.4732, 0.6531, 0.6209], ["Mg", 0.2792, 0.747, 0.8588], ["Mg", 0.1858, 0.8906, 0.5542], ["O", 0.2979, 0.7652, 0.47], ["N", 0.8641, 0.8742, 0.9778], ["O", 0.2396, 0.52, 0.532], ["Mg", 0.99, 0.6595, 0.5609], ["O", 0.6462, 0.1228, 0.4403], ["O", 0.5014, 0.9828, 0.7976], ["O", 0.3003, 0.9284, 0.844], ["Mg", 0.4615, 0.8267, 0.6105], ["N", 0.3437, 0.162, 0.6187], ["Mg", 0.3751, 0.6013, 0.6689], ["O", 0.5218, 0.5707, 0.7055], ["Mg", 0.2683, 0.2197, 0.9367], ["O", 0.2514, 0.7199, 0.7887], ["Mg", 0.7274, 0.2336, 0.9499], ["Mg", 0.2859, 0.9961, 0.6338], ["O", 0.5442, 0.3098, 0.6642], ["Mg", 0.9477, 0.3407, 0.5748], ["Mg", 0.2107, 0.5385, 0.7969], ["Mg", 0.0969, 0.6413, 0.7211], ["O", 0.5369, 0.1979, 0.9585], ["O", 0.8462, 0.3393, 0.9838], ["O", 0.3742, 0.1578, 0.8921], ["N", 0.5028, 0.6961, 0.8201], ["O", 0.4851, 0.8, 0.7402], ["O", 0.242, 0.7079, 0.6895], ["Mg", 0.409, 0.0906, 0.7559], ["Mg", 0.4614, 0.394, 0.7204], ["O", 0.5244, 0.7416, 0.5269], ["Mg", 0.2737, 0.2692, 0.853], ["O", 0.7703, 0.3262, 0.591], ["Mg", 0.5427, 0.0082, 0.9439], ["Mg", 0.0247, 0.7658, 0.8942], ["O", 0.7638, 0.5291, 0.6423], ["O", 0.5662, 0.9529, 0.888], ["Mg", 0.6226, 0.6413, 0.6547], ["Mg", 0.7053, 0.043, 0.8644], ["O", 0.5203, 0.9636, 0.4702], ["Mg", 0.4235, 0.5648, 0.8518], ["Mg", 0.826, 0.8036, 0.8449], ["Mg", 0.9188, 0.8543, 0.5021], ["O", 0.6007, 0.7732, 0.9553], ["O", 0.4638, 0.4059, 0.5656], ["N", 0.7669, 0.9638, 0.8122], ["Mg", 0.0209, 0.3584, 0.7788], ["O", 0.3098, 0.9866, 0.5255], ["Mg", 0.2916, 0.4846, 0.9087], ["Mg", 0.6428, 0.0838, 0.784], ["Mg", 0.7795, 0.2886, 0.8532], ["O", 0.6225, 0.893, 0.5928], ["O", 0.0099, 0.5511, 0.6794], ["O", 0.9867, 0.177, 0.9542], ["N", 0.8014, 0.7214, 0.4846], ["O", 0.6079, 0.1858, 0.8397], ["Mg", 0.6901, 0.0524, 0.5816], ["O", 0.238, 0.5672, 0.9583], ["O", 0.6909, 0.4874, 0.5278], ["Mg", 0.8955, 0.8508, 0.6974], ["Mg", 0.256, 0.2984, 0.764], ["Mg", 0.3346, 0.8512, 0.7092], ["Mg", 0.6894, 0.7975, 0.5441], ["Mg", 0.3742, 0.858, 0.7918], ["O", 0.6181, 0.6075, 0.4411], ["Mg", 0.1178, 0.4717, 0.6373], ["Mg", 0.1873, 0.6584, 0.5009], ["O", 0.2709, 0.2368, 0.5366], ["Mg", 0.415, 0.86, 0.5019], ["O", 0.8082, 0.2881, 0.6873], ["O", 0.8523, 0.1402, 0.8823], ["O", 0.2715, 0.84, 0.6034], ["Mg", 0.9188, 0.6544, 0.6399], ["Mg", 0.6527, 0.0575, 0.4991], ["O", 0.186, 0.8153, 0.9058], ["Mg", 0.4329, 0.6354, 0.7615], ["O", 0.0963, 0.0323, 0.5723], ["Mg", 0.0872, 0.4526, 0.8632], ["Mg", 0.5217, 0.2688, 0.8953], ["Mg", 0.87, 0.4626, 0.6931], ["O", 0.4035, 0.668, 0.901], ["Mg", 0.4511, 0.1397, 0.6734], ["Mg", 0.2027, 0.0498, 0.8134], ["O", 0.978, 0.6961, 0.948], ["Mg", 0.0187, 0.9911, 0.6295], ["O", 0.9772, 0.4615, 0.4645], ["O", 0.0201, 0.235, 0.5324], ["Mg", 0.4084, 0.3333, 0.6211], ["O", 0.361, 0.3477, 0.9752], ["Mg", 0.7737, 0.7269, 0.9408], ["Mg", 0.6646, 0.6161, 0.8287], ["Mg", 0.8874, 0.2081, 0.6388], ["O", 0.6882, 0.4439, 0.8294], ["O", 0.0896, 0.2296, 0.7353], ["O", 0.5897, 0.3306, 0.7571], ["O", 0.148, 0.0349, 0.6696], ["O", 0.071, 0.7736, 0.5256], ["Mg", 0.22, 0.9893, 0.8972], ["O", 0.2718, 0.9683, 0.7509], ["O", 0.0546, 0.5324, 0.7676], ["Mg", 0.5629, 0.5853, 0.5057], ["O", 0.9835, 0.8232, 0.6463], ["Mg", 0.6116, 0.8413, 0.7957], ["Mg", 0.9568, 0.031, 0.8465], ["O", 0.0797, 0.6221, 0.6077], ["O", 0.3002, 0.4706, 0.6362], ["Mg", 0.3483, 0.3845, 0.5143]]}, "structure_after_r2scan": {"lattice_angstrom": [[11.106, 0.0, 0.0], [0.0, 11.106, 0.0], [0.0, 0.0, 32.479]], "sites_fractional": [["Si", 0.0341, 0.0336, 0.4324], ["Ge", 0.2306, 0.2578, 0.424], ["Si", 0.0275, 0.5177, 0.4268], ["Ge", 0.2393, 0.7352, 0.4231], ["Si", 0.539, 0.0218, 0.4272], ["Ge", 0.7499, 0.2566, 0.4374], ["Si", 0.5165, 0.5036, 0.4284], ["Ge", 0.7371, 0.7228, 0.4358], ["Si", 0.1153, 0.3802, 0.3789], ["Ge", 0.3855, 0.1307, 0.388], ["Si", 0.1206, 0.8834, 0.3864], ["Ge", 0.3836, 0.6177, 0.3841], ["Si", 0.6278, 0.3677, 0.3858], ["Ge", 0.8811, 0.1345, 0.3896], ["Si", 0.6318, 0.8702, 0.3862], ["Ge", 0.8793, 0.6236, 0.3855], ["Si", 0.9975, 0.2472, 0.3412], ["Ge", 0.2518, 0.004, 0.3441], ["Si", 0.0017, 0.7533, 0.3435], ["Ge", 0.2496, 0.5019, 0.3407], ["Si", 0.5042, 0.2522, 0.3425], ["Ge", 0.7554, 0.0024, 0.3448], ["Si", 0.505, 0.7506, 0.3431], ["Ge", 0.7468, 0.4994, 0.3432], ["Si", 0.1223, 0.125, 0.2992], ["Ge", 0.3778, 0.375, 0.2992], ["Si", 0.1223, 0.625, 0.2992], ["Ge", 0.3778, 0.875, 0.2992], ["Si", 0.6223, 0.125, 0.2992], ["Ge", 0.8778, 0.375, 0.2992], ["Si", 0.6223, 0.625, 0.2992], ["Ge", 0.8778, 0.875, 0.2992], ["Si", 0.0027, 0.0, 0.2565], ["Ge", 0.2472, 0.25, 0.2565], ["Si", 0.0027, 0.5, 0.2565], ["Ge", 0.2472, 0.75, 0.2565], ["Si", 0.5027, 0.0, 0.2565], ["Ge", 0.7472, 0.25, 0.2565], ["Si", 0.5027, 0.5, 0.2565], ["Ge", 0.7472, 0.75, 0.2565], ["Si", 0.1223, 0.375, 0.2137], ["Ge", 0.3778, 0.125, 0.2137], ["Si", 0.1223, 0.875, 0.2137], ["Ge", 0.3778, 0.625, 0.2137], ["Si", 0.6223, 0.375, 0.2137], ["Ge", 0.8778, 0.125, 0.2137], ["Si", 0.6223, 0.875, 0.2137], ["Ge", 0.8778, 0.625, 0.2137], ["Si", 0.0027, 0.25, 0.171], ["Ge", 0.2472, 0.0, 0.171], ["Si", 0.0027, 0.75, 0.171], ["Ge", 0.2472, 0.5, 0.171], ["Si", 0.5027, 0.25, 0.171], ["Ge", 0.7472, 0.0, 0.171], ["Si", 0.5027, 0.75, 0.171], ["Ge", 0.7472, 0.5, 0.171], ["Si", 0.1223, 0.125, 0.1282], ["Ge", 0.3778, 0.375, 0.1282], ["Si", 0.1223, 0.625, 0.1282], ["Ge", 0.3778, 0.875, 0.1282], ["Si", 0.6223, 0.125, 0.1282], ["Ge", 0.8778, 0.375, 0.1282], ["Si", 0.6223, 0.625, 0.1282], ["Ge", 0.8778, 0.875, 0.1282], ["Si", 0.0095, 0.994, 0.085], ["Ge", 0.2401, 0.2506, 0.085], ["Si", 0.0031, 0.4999, 0.0849], ["Ge", 0.2481, 0.7465, 0.0823], ["Si", 0.499, 0.0054, 0.0877], ["Ge", 0.7406, 0.2523, 0.0854], ["Si", 0.5049, 0.5017, 0.0853], ["Ge", 0.7472, 0.7464, 0.0858], ["Si", 0.1108, 0.3683, 0.0393], ["Ge", 0.3724, 0.1236, 0.0447], ["Si", 0.1175, 0.8652, 0.0366], ["Ge", 0.3966, 0.6308, 0.0396], ["Si", 0.6115, 0.3737, 0.0397], ["Ge", 0.8779, 0.1222, 0.0483], ["Si", 0.6149, 0.8771, 0.0474], ["Ge", 0.8821, 0.6259, 0.0423], ["Si", 0.9604, 0.2532, 0.9991], ["Ge", 0.2707, 0.9786, 0.9996], ["Si", 0.9613, 0.7683, 0.9928], ["Ge", 0.2657, 0.4843, 0.0055], ["Si", 0.4655, 0.2632, 0.9991], ["Ge", 0.7611, 0.9821, 0.0083], ["Si", 0.4995, 0.7896, 0.9953], ["Ge", 0.764, 0.4831, 0.0017], ["Mg", 0.0117, 0.2361, 0.8978], ["Mg", 0.8302, 0.5245, 0.4993], ["O", 0.2329, 0.3556, 0.4652], ["Mg", 0.162, 0.2195, 0.6781], ["Mg", 0.7267, 0.4035, 0.7751], ["O", 0.7154, 0.0605, 0.9609], ["Mg", 0.5237, 0.3362, 0.8175], ["Mg", 0.7564, 0.4833, 0.8976], ["O", 0.7324, 0.7189, 0.7905], ["O", 0.9143, 0.3863, 0.8785], ["Mg", 0.1028, 0.3715, 0.5103], ["O", 0.4644, 0.4635, 0.4727], ["O", 0.1431, 0.3602, 0.8171], ["O", 0.3247, 0.2372, 0.7148], ["O", 0.5683, 0.1557, 0.5454], ["Mg", 0.6289, 0.237, 0.712], ["O", 0.917, 0.5014, 0.551], ["O", 0.0974, 0.1028, 0.8691], ["O", 0.41, 0.9356, 0.6655], ["Mg", 0.5629, 0.9076, 0.7009], ["O", 0.7132, 0.683, 0.8826], ["O", 0.9676, 0.7756, 0.7462], ["Mg", 0.8948, 0.6368, 0.7798], ["O", 0.7757, 0.9712, 0.5275], ["N", 0.7068, 0.7868, 0.6833], ["Mg", 0.6733, 0.6684, 0.7332], ["Mg", 0.1383, 0.755, 0.6393], ["Mg", 0.4345, 0.0434, 0.852], ["Mg", 0.8796, 0.9328, 0.773], ["Mg", 0.9137, 0.0784, 0.5548], ["O", 0.1728, 0.3385, 0.9062], ["N", 0.5605, 0.0793, 0.7234], ["Mg", 0.8833, 0.0067, 0.934], ["O", 0.0358, 0.9755, 0.7974], ["Mg", 0.152, 0.2059, 0.5886], ["Mg", 0.7617, 0.8674, 0.6252], ["O", 0.4154, 0.3913, 0.8659], ["O", 0.1402, 0.1325, 0.4451], ["Mg", 0.3797, 0.1321, 0.5572], ["N", 0.8325, 0.0506, 0.6139], ["Mg", 0.0799, 0.8007, 0.7948], ["O", 0.6749, 0.3296, 0.9085], ["Mg", 0.1499, 0.1061, 0.5123], ["Mg", 0.283, 0.7333, 0.9448], ["O", 0.9073, 0.0197, 0.7221], ["N", 0.3884, 0.8803, 0.9755], ["Mg", 0.893, 0.1914, 0.7331], ["O", 0.3326, 0.4702, 0.7661], ["O", 0.8463, 0.2778, 0.7851], ["Mg", 0.7603, 0.5339, 0.581], ["N", 0.035, 0.2963, 0.6283], ["O", 0.2129, 0.5656, 0.8603], ["O", 0.8978, 0.8942, 0.8898], ["O", 0.7843, 0.5328, 0.7425], ["O", 0.7449, 0.5518, 0.9544], ["O", 0.2158, 0.0616, 0.957], ["Mg", 0.673, 0.3702, 0.6439], ["O", 0.3141, 0.1796, 0.8042], ["Mg", 0.0915, 0.031, 0.732], ["Mg", 0.538, 0.7638, 0.8927], ["Mg", 0.6104, 0.3345, 0.552], ["O", 0.0, 0.9883, 0.4778], ["O", 0.9703, 0.7168, 0.8349], ["Mg", 0.3455, 0.5482, 0.5845], ["O", 0.1265, 0.6211, 0.4409], ["O", 0.8051, 0.716, 0.5856], ["O", 0.4555, 0.6576, 0.6226], ["Mg", 0.2665, 0.7477, 0.8596], ["Mg", 0.1712, 0.8903, 0.5557], ["O", 0.2876, 0.7626, 0.4734], ["N", 0.8561, 0.874, 0.9814], ["O", 0.2305, 0.5176, 0.5336], ["Mg", 0.9734, 0.6629, 0.5626], ["O", 0.6415, 0.1207, 0.4423], ["O", 0.4887, 0.9842, 0.7991], ["O", 0.2884, 0.9289, 0.8458], ["Mg", 0.444, 0.8316, 0.612], ["N", 0.3243, 0.1645, 0.6193], ["Mg", 0.3572, 0.6036, 0.6702], ["O", 0.5038, 0.5727, 0.7074], ["Mg", 0.2711, 0.2191, 0.9383], ["O", 0.2374, 0.7204, 0.7923], ["Mg", 0.7727, 0.227, 0.9401], ["Mg", 0.2666, 0.9996, 0.6345], ["O", 0.525, 0.31, 0.6664], ["Mg", 0.9293, 0.3427, 0.5749], ["Mg", 0.1937, 0.54, 0.7985], ["Mg", 0.0778, 0.6407, 0.7213], ["O", 0.5018, 0.1872, 0.9586], ["O", 0.8489, 0.345, 0.9862], ["O", 0.3615, 0.1565, 0.8916], ["N", 0.4869, 0.6988, 0.8231], ["O", 0.4643, 0.8028, 0.7422], ["O", 0.2247, 0.7098, 0.6914], ["Mg", 0.3931, 0.0934, 0.7571], ["Mg", 0.4444, 0.3972, 0.7221], ["O", 0.5172, 0.7471, 0.5276], ["Mg", 0.2671, 0.2733, 0.854], ["O", 0.7527, 0.3228, 0.5935], ["Mg", 0.5331, 0.0095, 0.9462], ["Mg", 0.0142, 0.7617, 0.8946], ["O", 0.7427, 0.5312, 0.6439], ["O", 0.5534, 0.9512, 0.8906], ["Mg", 0.6051, 0.6457, 0.656], ["Mg", 0.6905, 0.0405, 0.8663], ["O", 0.509, 0.9654, 0.4715], ["Mg", 0.4067, 0.5625, 0.8524], ["Mg", 0.8116, 0.7998, 0.8457], ["Mg", 0.9105, 0.8561, 0.5026], ["O", 0.5924, 0.7701, 0.9574], ["O", 0.4497, 0.4033, 0.5679], ["N", 0.7546, 0.963, 0.8149], ["Mg", 0.0062, 0.3586, 0.78], ["O", 0.2952, 0.9887, 0.5274], ["Mg", 0.2802, 0.4879, 0.9112], ["Mg", 0.6317, 0.0822, 0.7856], ["Mg", 0.7714, 0.2861, 0.8522], ["O", 0.6047, 0.8991, 0.5948], ["O", 0.9908, 0.551, 0.6801], ["O", 0.9676, 0.1773, 0.956], ["N", 0.797, 0.7186, 0.4864], ["O", 0.5986, 0.1853, 0.8418], ["Mg", 0.6702, 0.06, 0.5854], ["O", 0.2279, 0.5677, 0.9618], ["O", 0.6775, 0.4889, 0.5292], ["Mg", 0.8779, 0.8542, 0.6992], ["Mg", 0.2404, 0.2991, 0.7654], ["Mg", 0.3155, 0.8554, 0.7104], ["Mg", 0.6776, 0.8056, 0.5465], ["Mg", 0.3586, 0.8608, 0.7928], ["O", 0.6136, 0.6095, 0.4421], ["Mg", 0.0997, 0.4731, 0.6373], ["Mg", 0.1733, 0.6549, 0.5029], ["O", 0.2475, 0.242, 0.5358], ["Mg", 0.4034, 0.8633, 0.5036], ["O", 0.7892, 0.2907, 0.6893], ["O", 0.8378, 0.1372, 0.8871], ["O", 0.2564, 0.8429, 0.6052], ["Mg", 0.9033, 0.6588, 0.641], ["Mg", 0.6406, 0.058, 0.5013], ["O", 0.1744, 0.8156, 0.9079], ["Mg", 0.4141, 0.6381, 0.7628], ["O", 0.0792, 0.0308, 0.5742], ["Mg", 0.0746, 0.4496, 0.8656], ["Mg", 0.5154, 0.2646, 0.8973], ["Mg", 0.8497, 0.465, 0.6932], ["O", 0.3906, 0.6622, 0.9037], ["Mg", 0.4325, 0.1385, 0.6742], ["Mg", 0.1883, 0.0496, 0.815], ["O", 0.9688, 0.6963, 0.9496], ["Mg", 0.0008, 0.9943, 0.6319], ["O", 0.9766, 0.4601, 0.4686], ["O", 0.0022, 0.2332, 0.534], ["Mg", 0.3904, 0.3338, 0.6227], ["O", 0.3538, 0.3514, 0.9802], ["Mg", 0.7641, 0.7255, 0.9411], ["Mg", 0.6485, 0.6154, 0.8296], ["Mg", 0.8666, 0.2131, 0.6393], ["O", 0.6788, 0.4438, 0.832], ["O", 0.0719, 0.2324, 0.7372], ["O", 0.5734, 0.3332, 0.7591], ["O", 0.1316, 0.0379, 0.6717], ["O", 0.0586, 0.773, 0.5272], ["Mg", 0.2099, 0.9899, 0.8988], ["O", 0.2547, 0.9706, 0.7534], ["O", 0.0388, 0.533, 0.769], ["Mg", 0.5572, 0.5927, 0.5055], ["O", 0.9689, 0.8263, 0.6491], ["Mg", 0.5964, 0.8411, 0.797], ["Mg", 0.9415, 0.0258, 0.8487], ["O", 0.065, 0.6265, 0.6093], ["O", 0.2834, 0.4717, 0.6379], ["Mg", 0.3436, 0.388, 0.5148]]}, "definitions": "The barrier for holes is the channel's valence edge less the insulator's, and that for electrons is the insulator's conduction edge less the channel's. By our own rule, the glass's valence edge passes over one filled level for every 20 anions, which in oxides usually puts it 0.2 to 0.7 eV under the highest, and with nitrogen can put it further. Its conduction edge passes over up to as many empty levels that are spread over fewer than ten atoms.", "run_times": ["r²SCAN and HSE06 on the channel's crystal in our DFT code (8 atoms): 40 s on 16 vCPUs (AMD EPYC).", "melt, quench and vibrations of the glass with PET-MAD, 6 runs (133 atoms): 2,557 to 3,021 s each on 4 vCPUs (AMD EPYC).", "r²SCAN relaxation of the glass in our DFT code, 6 runs (133 atoms): 213 to 528 s each on 16 vCPUs (AMD EPYC).", "levels of the glass in our DFT code, once with HSE06 and twice with dielectric-dependent PBE0, 6 runs (133 atoms): 305 to 602 s each on 16 vCPUs (AMD EPYC).", "melt and quench of the insulator on the channel with PET-MAD, 10 runs (261 atoms): 1,072 to 2,346 s each on 16 vCPUs (AMD EPYC, Intel Xeon).", "r²SCAN relaxation of the stack in our DFT code, 10 runs (261 atoms): 134 to 624 s each on 16 vCPUs (AMD EPYC, Intel Xeon)."]}